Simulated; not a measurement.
{"formula": "Na2Cr3NbSe8", "space_group": "P2/m", "property": "magnetic ground state among collinear orders", "method": {"name": "r²SCAN", "program": "dft", "known_error": "On insulators without a U in our tests, it told rightly whether a magnet has a net moment or is an antiferromagnet in 124 of 135, missed measured ordered moments by 0.4 μB on average, and gave an order to 9 of 22 that really have none. Its competing phases and elements may have used any of our builds. Put on one zero, their energies agreed within 0.13 meV per atom in nine of ten, but about one magnetic run in fifty ended in another state."}, "notes": ["The moments are spins alone, and a site's is that within a sphere whose radius is about 0.4 of its atom's shortest bond.", "A label such as Cr1 counts that element's sites, in the structure's order."], "caution": "Some of these results are doubtful; see the notes after them.", "structure": {"cell": {"a": 6.301, "b": 7.29, "c": 7.136, "beta": 91.07}, "sites": [["Na", "2i", 0, 0.2397, 0], ["Cr", "1g", 0.5, 0, 0.5], ["Cr", "2k", 0, 0.2527, 0.5], ["Nb", "1h", 0.5, 0.5, 0.5], ["Se", "2m", 0.1617, 0, 0.3057], ["Se", "2n", 0.1607, 0.5, 0.2891], ["Se", "4o", 0.3365, 0.2466, 0.7059]], "relaxed_in": "r²SCAN", "starting_structure": "a calculated one, made by putting other elements into a structure from the Materials Project or the Crystallography Open Database and relaxing it with the learned potential PET-OMat"}, "values": {"magnetic_order": "antiferromagnetic", "kind_of_order_is_decided_in_this_method": true, "net_moment_μB_per_formula_unit": 0.0, "site_moments_μB": {"Cr1": [2.86, -2.86], "Cr2": [2.88, -2.88], "Se1": [0.11, -0.11], "Se3": [0.06, -0.06]}, "list_of_orders": [{"order": "the ground state's order (spins opposed in none of the Cr1–Cr2 pairs at 3.65 Å, half of the Cr2–Cr2 pairs at 3.66 Å and all of the Cr1–Cr1 pairs at 7.12 Å)", "energy_meV_per_magnetic_atom": -5.9}, {"order": "spins opposed in none of the Cr1–Cr2 pairs at 3.65 Å, half of the Cr2–Cr2 pairs at 3.66 Å and none of the Cr1–Cr1 pairs at 7.12 Å", "energy_meV_per_magnetic_atom": -5.9}, {"order": "parallel spins", "energy_meV_per_magnetic_atom": 0}, {"order": "spins opposed in all of the Cr1–Cr2 pairs at 3.65 Å, half of the Cr2–Cr2 pairs at 3.66 Å and all of the Cr1–Cr1 pairs at 7.12 Å", "energy_meV_per_magnetic_atom": 17.0}]}, "ground_state": {"method": "r²SCAN", "program": "dft", "energy_above_hull_meV_per_atom": 11}, "notes_on_the_results": {"notes": ["By their coarse meshes of k-points, the list's energies can be several meV off.", "Spins are opposed in all of the Cr2–Cr2 pairs at 3.61 Å and in none of the Cr1–Cr2 pairs at 3.65 Å. The spins form (011) layers 1.3 to 2.5 Å apart, three up and three down.", "This is the lowest state found from 19 collinear starts. The list's distances and energies, per Cr, are from rougher runs with fewer k-points, on the structure relaxed from parallel spins. With the two compared states relaxed and with the full k-points, this state lies 7.3 meV per Cr below parallel spins. The list leaves out further states, from 0.0 up.", "Without a U, the gap in r²SCAN of a compound with moments on an open d shell can be several times too narrow."]}}